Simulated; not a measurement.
{"formula": "Rb2CdI2Cl2", "space_group": "I4/mmm", "property": "spin–orbit splittings at the band edges", "method": {"name": "r²SCAN with spin–orbit coupling", "program": "dft", "known_error": "In our tests on 11 semiconductors with no atom heavier than tellurium, r²SCAN's split-off energies were typically 5% under the measured ones (in Carrier and Wei, arXiv:cond-mat/0403409), while its gaps are usually too narrow, and its spin splittings have had only one test against measurement (Sakano et al., arXiv:1205.3005)."}, "notes": ["The bands, and so the gap, were made self-consistent with spin–orbit coupling, with no atom moved.", "The crystal has an inversion, which with time reversal keeps every level twofold, so no band's spins are split.", "The remaining notes are on the crystal's structure and ground state.", "The gap of a halide in r²SCAN+rVV10 is typically 25 to 35% too narrow, by our tests.", "With spin–orbit coupling a gap in r²SCAN+rVV10 is usually too narrow, so it needn't be nearer the real one than the gap without."], "structure": {"cell": {"a": 5.286, "c": 17.66}, "sites": [["Rb", "4e", 0, 0, 0.3736], ["Cd", "2a", 0, 0, 0], ["I", "4e", 0, 0, 0.1654], ["Cl", "4c", 0, 0.5, 0]], "relaxed_in": "r²SCAN+rVV10", "starting_structure": "a calculated one from the Alexandria database"}, "values": {"r²SCAN_gap_without_the_coupling_eV": 2.84, "r²SCAN_gap_with_the_coupling_eV": 2.55, "valence_top_at": "Γ", "conduction_bottom_at": "Γ", "valence_spin_splitting_meV": 0, "valence_spin_splitting_coefficient_α_eV_Å": 0, "conduction_spin_splitting_meV": 0, "conduction_spin_splitting_coefficient_α_eV_Å": 0}, "ground_state": {"method": "r²SCAN+rVV10", "program": "dft", "energy_above_hull_meV_per_atom": 0, "magnetic_order": "none"}, "notes_on_the_results": {"notes": ["Without the coupling, neither edge is a threefold level that lies clear of the other bands, so no split-off energy is given."]}, "run_times": {"this_property": ["r²SCAN single point, 2 runs (7 atoms): 7 s (36 k-points) and 12 s (147 k-points) on 4 vCPUs (Intel Xeon).", "r²SCAN single point with band energies, 2 runs (7 atoms, 36 k-points): 13 s (bands at 34 k-points) and 19 s (bands at 49 k-points) on 4 vCPUs (Intel Xeon).", "r²SCAN+SOC single point with band energies (7 atoms, 36 k-points, with a search for the band edges over many further k-points): 11 s on 16 vCPUs (Intel Xeon).", "Together these used 6.3 vCPU-minutes."]}}